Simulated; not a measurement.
{"subject": "A step of wet etching: the Si–Si bond of Si(SiH₃)₂(OH)–SiH₃, attacked in water by ClO⁻, as an oxidant, with 3 further water molecules", "context": "The cluster is a free molecule that stands for one site of silicon, with no lattice to hold it. The etchant is met in alkaline hypochlorite. Clusters and etchants are crossed systematically, so this needn't be a workable etch, and one step's rate isn't a film's etch rate.", "cluster_smiles": "O[Si:1]([SiH3])([SiH3])[SiH3:2]", "etchant_smiles": "[O-:3][Cl:4]", "numbered_atoms": "1 is the centre, 2 leaves it, and 3 or an atom like it attacks, and parts from 4. Protons on N, O, S and halogens are free to move, so the names are of the starting forms.", "total_charge": -1, "method": {"search": "A learned potential (OrbMol-v2), with a correction for the solvent that we fitted to DFT, searched at random for the complexes, intermediates and saddles, with protons passing directly or by way of the other molecules. It kept only paths on which the named etchant breaks the named bond, though a water may bind the centre too, and which leave the cluster's other bonds whole. So an attack by another of the molecules, on another bond or on a capping group may be faster. Most of that search ran on a quicker network that we taught to copy the potential, which then refined the lowest. All structures are closed shells, so no path by way of radicals, or of the solid's own electrons and holes, was searched.", "structures_and_vibrations": "B3LYP-D4 in PySCF, in a C-PCM continuum of water with SMD's radii (but at least 2 Å for metals), then converged the lowest candidates, followed each saddle downhill to both its ends by relaxations in short steps, and gave the vibrations, by differences of its forces. Its basis is def2-SVP on H to F, and def2-TZVP on heavier atoms without the main groups' f functions, with diffuse functions on N, chalcogens and halogens. Every structure, vibration and energy here is from DFT or beyond. ", "energies": "Final energies are single points by PySCF, in the def2-TZVPD basis with density fitting, in SMD's continuum of water at 25 °C, with SMD18's radii for Br and I and at least 2 Å for each metal. Elements past Kr have def2's scalar-relativistic core potentials, and there is no other relativity, no spin–orbit coupling and no counterpoise correction. The second continuum is C-PCM, with 1.2 times the van der Waals radii (1.32 Å for H, and at least 2.4 Å for metals) and no surface tensions. The values in a vacuum are on the same structures. There most ions with two or more negative charges don't bind their last electrons, which only the basis holds in. CCSD(T) is a composite estimate of its basis limit in a vacuum, with ωB97M-V's solvation energy added: Hartree–Fock in quadruple zeta, MP2's correlation extrapolated from triple and quadruple zeta (both by PySCF), and Psi4's DLPNO-CCSD(T) less its local MP2 in triple zeta, with its normal cut-offs, but for a tight one on pairs and looser ones on triples. The bases are jun-cc-pV(n+d)Z for H, B to F and Al to Cl, cc-pwCVnZ for the d block, and aug-cc-pwCVnZ less its highest diffuse shell for the heavier p block, with core potentials from Cu on. The d block's outer cores and the heavier p block's d shells are correlated, and other cores are frozen. On 14 small reactions of ours, the local approximation was 0.014 eV (0.6% of their mean size) from canonical CCSD(T) on average, and at most 0.04 eV (3%), and bound every complex a little too weakly.", "charges_and_bond_orders": "Charges, Wiberg's bond orders (both in intrinsic atomic orbitals) and frontier levels are ωB97M-V's in SMD. Atoms are numbered by their lines in that point's own structure, and angles are in degrees.", "free_energies": "A free energy adds to each method's energy the zero-point and thermal terms of a rigid rotor and harmonic oscillator, with Grimme's free-rotor entropy for soft modes, at 1 mol/L. Each state is the lowest arrangement that was found for it, with no symmetry number or entropy of conformers, so values are for one bond. Changes of conformer and of hydrogen bonds, the moves of protons away from an intermediate's centre or within the reactants' and products' complexes, and a metal's uptake of water are all taken to be fast.", "barriers_and_rates": "The barrier is the largest rise in free energy along the path, from the separate reactants, their complex, or any intermediate that is reached before that rise's top. B3LYP-D4, with estimated thermal terms, judges which minima off the path are so reached. But where such a minimum seemed deep enough to raise the barrier, and its way in lay within about 30 kJ/mol of that top, ωB97M-V at 25 °C settles it for all methods. Every method's barrier is along the path that is lowest by ωB97M-V, which needn't be its own lowest. Rates are Eyring's, with no tunnelling or recrossing. The continuum is that of pure water at 25 °C at every temperature, which is a rough stand-in for a hot or concentrated bath, and its own entropy is counted in the energy. Bringing molecules together costs a gas's entropy here, so a barrier from the separate reactants probably grows too fast with temperature, by roughly 15 kJ/mol in 100 K, and these rates give no reliable activation energy."}, "known_errors": "These calculations missed their check against measurements, in every method. On 31 measured rates of molecules in water, ωB97M-V's barriers are 13 kJ/mol (17%) off on average, which is over a hundredfold in rate. It orders 49 of 53 clearly different pairs of molecules' rates rightly, but its differences are about as far off as the measured ones are large. Against 19 etch rates of Si, Ge and their compounds, each taken as one site's barrier, it's 27 kJ/mol (30%) off, and orders only 16 of 21 clear pairs rightly, so it doesn't predict selectivities. Its 22 activation energies are 30 kJ/mol (51%) too low on average. No molecule tested an oxidation, fluoride's attack on Si, or any bond of Si or Ge but Si–O, and nothing tested HfO₂, ZrO₂, a low-k film or any III–V compound but AlN. For Si–Si and Si–H bonds, ωB97M-V's barriers are 4 kJ/mol (5%) off on average against five etch rates of silicon, in baths with no oxidant. The products' complex is the lowest oxidised form that was found, which may lie further steps beyond the last saddle. The search sought only the transfer of the oxidant's O, and not of its Cl, which may be much faster. In our own tests, three new searches in place of the one, with an earlier and less thorough way of following them up, moved 102 barriers by 4 kJ/mol (6%) on average, 13 of them by over 10, and by at most 26. Converging and vibrating the structures again in a triple-zeta basis on every atom moved 21 smaller cases' barriers by 1.2 kJ/mol (1.4%) on average, and by at most 4. The forces leave out the grid's response. Adding it, on a finer grid, moved 34 structures' free energies by 0.3 kJ/mol on average (0.4% of a typical barrier), and by at most 3.", "separate_reactants": {"about": "The zero of every level is the cluster alone at 1 mol/L, and the etchant together with its waters at 1 mol/L, each in the continuum.", "cluster": {"centre": "Si2", "centre's_charge": 0.52, "centre's_neighbours": [{"atoms": "Si2–Si5", "group": "SiH₃, which leaves", "length_ang": 2.355, "bond_order": 0.95, "charge": 0.36}, {"atoms": "Si2–O1", "group": "OH", "length_ang": 1.682, "bond_order": 0.74, "charge": -0.9, "hydrogen_bonds_accepted": 0, "angle_from_the_leaving_atom": 111}, {"atoms": "Si2–Si3", "group": "SiH₃", "length_ang": 2.348, "bond_order": 0.97, "charge": 0.39, "angle_from_the_leaving_atom": 110}, {"atoms": "Si2–Si4", "group": "SiH₃", "length_ang": 2.355, "bond_order": 0.95, "charge": 0.36, "angle_from_the_leaving_atom": 109}], "highest_filled_eV": -9.275, "lowest_empty_eV": 0.667}, "etchant_with_its_waters": {"molecules": "OCl⁻ + 3 H₂O", "highest_filled_eV": -9.177, "imaginary_modes_counted_as_real_per_cm": ["35i"]}}, "mechanism": "oxidation in several steps", "lowest_path_found": [{"point": "the reactants' complex", "molecules": "Si₄H₁₀O + OCl⁻ + 3 H₂O", "free_energy_at_25_C_kJ_per_mol": {"ωB97M-V": 17.9, "PBE0-D3(BJ)": 13.0, "r²SCAN-D4": 11.8, "LC-ωPBE-D3(BJ)": 18.6, "ωB97M-V in C-PCM": 16.7}, "energy_without_thermal_terms_by_ωB97M-V_kJ_per_mol": -46.3, "centre": "Si2", "centre's_charge": 0.52, "centre's_neighbours": [{"atoms": "Si2–Si5", "group": "SiH₃, which leaves", "length_ang": 2.356, "bond_order": 0.95, "charge": 0.34}, {"atoms": "Si2–O1", "group": "OH", "length_ang": 1.664, "bond_order": 0.77, "charge": -0.92, "hydrogen_bonds_accepted": 1, "angle_from_the_leaving_atom": 111}, {"atoms": "Si2–Si3", "group": "SiH₃", "length_ang": 2.349, "bond_order": 0.97, "charge": 0.38, "angle_from_the_leaving_atom": 109}, {"atoms": "Si2–Si4", "group": "SiH₃", "length_ang": 2.355, "bond_order": 0.95, "charge": 0.35, "angle_from_the_leaving_atom": 109}]}, {"point": "saddle 1", "what": "Between the two ends of its descents, Si5–O6 forms.", "unstable_mode_per_cm": "56i", "that_mode_mostly_changes": ["Si5–O6"], "free_energy_at_25_C_kJ_per_mol": {"ωB97M-V": 40.3, "PBE0-D3(BJ)": 40.5, "r²SCAN-D4": 35.6, "LC-ωPBE-D3(BJ)": 45.8, "ωB97M-V in C-PCM": 34.9}, "energy_without_thermal_terms_by_ωB97M-V_kJ_per_mol": -37.2, "centre": "Si2", "centre's_charge": 0.49, "centre's_neighbours": [{"atoms": "Si2–Si5", "group": "SiH₃(O), which leaves", "length_ang": 2.348, "bond_order": 0.94, "charge": 0.4}, {"atoms": "Si2–O1", "group": "OH", "length_ang": 1.679, "bond_order": 0.73, "charge": -0.89, "hydrogen_bonds_accepted": 1, "angle_from_the_leaving_atom": 120}, {"atoms": "Si2–Si3", "group": "SiH₃", "length_ang": 2.358, "bond_order": 0.95, "charge": 0.35, "angle_from_the_leaving_atom": 106}, {"atoms": "Si2–Si4", "group": "SiH₃", "length_ang": 2.35, "bond_order": 0.97, "charge": 0.37, "angle_from_the_leaving_atom": 108}], "other_changing_bonds": [{"atoms": "Si5–O6", "length_ang": 2.399, "bond_order": 0.14}]}, {"point": "intermediate 1", "what": "an intermediate with the bond whole", "molecules": "Si₄H₁₀O₂Cl⁻ + 3 H₂O", "free_energy_at_25_C_kJ_per_mol": {"ωB97M-V": 30.5, "PBE0-D3(BJ)": 30.7, "r²SCAN-D4": 21.4, "LC-ωPBE-D3(BJ)": 41.4, "ωB97M-V in C-PCM": 24.5}, "energy_without_thermal_terms_by_ωB97M-V_kJ_per_mol": -44.8, "centre": "Si2", "centre's_charge": 0.45, "centre's_neighbours": [{"atoms": "Si2–Si5", "group": "SiH₃(O), which leaves", "length_ang": 2.351, "bond_order": 0.9, "charge": 0.49}, {"atoms": "Si2–O1", "group": "OH", "length_ang": 1.69, "bond_order": 0.7, "charge": -0.89, "hydrogen_bonds_accepted": 1, "angle_from_the_leaving_atom": 123}, {"atoms": "Si2–Si3", "group": "SiH₃", "length_ang": 2.351, "bond_order": 0.97, "charge": 0.37, "angle_from_the_leaving_atom": 107}, {"atoms": "Si2–Si4", "group": "SiH₃", "length_ang": 2.361, "bond_order": 0.94, "charge": 0.35, "angle_from_the_leaving_atom": 103}]}, {"point": "saddle 2", "what": "Between the two ends of its descents, Si2–O6 forms, Si2–Si5 breaks and O6–Cl7 breaks.", "unstable_mode_per_cm": "291i", "that_mode_mostly_changes": ["O6–Cl7", "Si2–O6", "Si5–O6"], "free_energy_at_25_C_kJ_per_mol": {"ωB97M-V": 44.6, "PBE0-D3(BJ)": 36.6, "r²SCAN-D4": 14.8, "LC-ωPBE-D3(BJ)": 65.6, "ωB97M-V in C-PCM": 39.4}, "energy_without_thermal_terms_by_ωB97M-V_kJ_per_mol": -30.9, "centre": "Si2", "centre's_charge": 0.44, "centre's_neighbours": [{"atoms": "Si2–Si5", "group": "SiH₃(O), which leaves", "length_ang": 2.388, "bond_order": 0.8, "charge": 0.57}, {"atoms": "Si2–O1", "group": "OH", "length_ang": 1.69, "bond_order": 0.69, "charge": -0.89, "hydrogen_bonds_accepted": 1, "angle_from_the_leaving_atom": 126}, {"atoms": "Si2–Si3", "group": "SiH₃", "length_ang": 2.362, "bond_order": 0.94, "charge": 0.35, "angle_from_the_leaving_atom": 101}, {"atoms": "Si2–Si4", "group": "SiH₃", "length_ang": 2.351, "bond_order": 0.97, "charge": 0.37, "angle_from_the_leaving_atom": 106}, {"atoms": "Si2–O6", "group": "O(Cl)(Si)", "length_ang": 2.834, "bond_order": 0.09, "charge": -0.69, "hydrogen_bonds_accepted": 2, "angle_from_the_leaving_atom": 40}], "other_changing_bonds": [{"atoms": "Si5–O6", "length_ang": 1.822, "bond_order": 0.42}, {"atoms": "O6–Cl7", "length_ang": 1.839, "bond_order": 0.86}]}, {"point": "the products' complex", "molecules": "Si₄H₁₀O₂ + Cl⁻ + 3 H₂O", "free_energy_at_25_C_kJ_per_mol": {"ωB97M-V": -479.3, "PBE0-D3(BJ)": -454.2, "r²SCAN-D4": -467.7, "LC-ωPBE-D3(BJ)": -466.7, "ωB97M-V in C-PCM": -486.2}, "energy_without_thermal_terms_by_ωB97M-V_kJ_per_mol": -558.5, "centre": "Si2", "centre's_charge": 1.04, "centre's_neighbours": [{"atoms": "Si2–Si5", "group": "SiH₃(O), which leaves", "length_ang": 3.133, "bond_order": 0, "charge": 1.01}, {"atoms": "Si2–O1", "group": "OH", "length_ang": 1.651, "bond_order": 0.78, "charge": -0.9, "hydrogen_bonds_accepted": 1}, {"atoms": "Si2–Si3", "group": "SiH₃", "length_ang": 2.353, "bond_order": 0.93, "charge": 0.34}, {"atoms": "Si2–Si4", "group": "SiH₃", "length_ang": 2.354, "bond_order": 0.94, "charge": 0.34}, {"atoms": "Si2–O6", "group": "O(Si)", "length_ang": 1.667, "bond_order": 0.69, "charge": -1.0, "hydrogen_bonds_accepted": 1}]}], "barrier": {"at_25_C_kJ_per_mol": {"ωB97M-V": 44.6, "PBE0-D3(BJ)": 40.5, "r²SCAN-D4": 35.6, "LC-ωPBE-D3(BJ)": 65.6, "ωB97M-V in C-PCM": 39.4}, "range_over_the_methods_kJ_per_mol": 30.0, "that_range_as_percent_of_ωB97M-V's_barrier": 67, "by_ωB97M-V_it_runs": "from the separate reactants to saddle 2", "its_parts_by_ωB97M-V_kJ_per_mol": {"energy_in_a_vacuum": -94.6, "the_continuum": 63.7, "zero_point_energy": 13.4, "thermal_enthalpy": -4.4, "minus_T_times_entropy": 66.6}, "the_same_rise_by_the_structures'_B3LYP-D4_kJ_per_mol": 42.1}, "rates": [{"celsius": 25, "barrier_by_ωB97M-V_kJ_per_mol": 44.6, "log10_of_the_rate_per_second_with_1_mol_per_L_of_etchant": {"ωB97M-V": 5.0, "PBE0-D3(BJ)": 5.7, "r²SCAN-D4": 6.6, "LC-ωPBE-D3(BJ)": 1.3, "ωB97M-V in C-PCM": 5.9}, "log10_of_the_dilute_rate_constant_from_the_separate_reactants_by_ωB97M-V_L_per_mol_s": 5.0}, {"celsius": 80, "barrier_by_ωB97M-V_kJ_per_mol": 56.5, "log10_of_the_rate_per_second_with_1_mol_per_L_of_etchant": {"ωB97M-V": 4.5, "PBE0-D3(BJ)": 5.1, "r²SCAN-D4": 5.8, "LC-ωPBE-D3(BJ)": 1.4, "ωB97M-V in C-PCM": 5.3}}], "net_reaction": {"about": "That bond's reaction with the neutral reagent, between separate molecules in the continuum with no explicit water, each at 1 mol/L but for water, which is pure. The path's own products may differ from these, as by taking up water. Against eight measured equilibria, ωB97M-V's net reactions are 28 kJ/mol (109%) too favourable for the four in which HF replaces a borate's OH, and 6 (47%) off on average for the rest.", "smiles": "OCl + O[Si]([SiH3])([SiH3])[SiH3] >> Cl + O[Si]([SiH3])([SiH3])O[SiH3]", "free_energy_at_25_C_kJ_per_mol": {"ωB97M-V": -432.4, "PBE0-D3(BJ)": -405.8, "r²SCAN-D4": -421.9, "LC-ωPBE-D3(BJ)": -425.1, "CCSD(T)": -435.2, "ωB97M-V in C-PCM": -437.5}, "energy_without_thermal_terms_by_ωB97M-V_kJ_per_mol": -437.7}, "other_saddles_or_held_points": {"about": "These are the structures' own B3LYP-D4 energies, with no thermal terms, above the reactants' complex. None is on the paths above.", "list": [{"between": ["the products' complex", "an adduct"], "is_a_saddle": true, "energy_kJ_per_mol": 25.7, "changing_bonds_ang": ["Si–Si 2.43", "Si–O 1.86", "Si–O 2.46", "O–Cl 1.85"]}, {"between": ["the reactants' complex", "a side reaction's product"], "is_a_saddle": true, "energy_kJ_per_mol": 29.5, "changing_bonds_ang": ["Si–Si 2.35", "Si–O 2.25", "Si–O 3.03"]}]}, "starts_in_the_search": 8579, "series": ["Si–SiH₃, with OH or SiH₃ on the centre, in which what changes is the number of SiH₃ groups on the centre", "Si(OH)–SiH₃, with SiH₃ or GeH₃ on the centre, in which what changes is the number of GeH₃ groups on the centre", "M(OH) with three M′H₃ groups, one of which leaves, in which what changes is the elements M and M′", "Si(SiH₃)(OH)R–SiH₃, in which what changes is the group R on the centre", "Si(SiH₃)₂(OH)–SiH₃ with each etchant"], "structures_ang": {"the separate cluster": ["O 1.769 0.957 -0.796", "Si 0.400 0.199 -0.180", "Si 0.738 -2.098 -0.523", "Si 0.139 0.630 2.121", "Si -1.545 0.896 -1.312", "H 1.812 1.925 -0.749", "H 1.955 -2.570 0.191", "H -0.440 -2.839 0.001", "H 0.890 -2.403 -1.970", "H 1.317 0.153 2.893", "H -0.026 2.088 2.373", "H -1.073 -0.075 2.619", "H -1.761 2.358 -1.143", "H -2.724 0.178 -0.758", "H -1.449 0.602 -2.767"], "the reactants' complex": ["O -0.195 0.426 -1.095", "Si 0.270 -1.130 -0.735", "Si -0.062 -2.449 -2.650", "Si 2.541 -1.229 -0.121", "Si -1.020 -2.024 1.022", "O 0.604 2.201 0.537", "Cl 2.049 2.900 -0.022", "O 0.901 1.293 3.037", "O -2.797 1.461 -0.756", "O -1.571 3.717 0.435", "H 0.148 1.157 -0.454", "H 0.787 -1.985 -3.781", "H 0.289 -3.863 -2.347", "H -1.484 -2.404 -3.089", "H 2.801 -0.517 1.158", "H 2.938 -2.654 0.052", "H 3.406 -0.630 -1.173", "H -0.606 -3.427 1.299", "H -0.843 -1.235 2.273", "H -2.469 -2.024 0.683", "H 0.489 0.416 3.038", "H 0.804 1.613 2.098", "H -1.958 0.991 -0.948", "H -2.489 2.284 -0.316", "H -0.705 3.218 0.501", "H -1.829 3.893 1.352"], "saddle 1": ["O 0.999 1.018 -0.121", "Si -0.148 0.111 -0.947", "Si -1.020 1.422 -2.703", "Si 0.995 -1.702 -1.909", "Si -2.014 -0.750 0.190", "O -0.961 0.069 2.184", "Cl -1.952 -0.142 3.548", "O 1.101 -1.663 2.478", "O -0.104 2.481 1.818", "O 3.125 -0.210 1.089", "H 0.647 1.673 0.544", "H 0.075 2.000 -3.531", "H -1.828 2.557 -2.175", "H -1.893 0.616 -3.597", "H 0.067 -2.459 -2.792", "H 1.519 -2.634 -0.874", "H 2.146 -1.241 -2.734", "H -3.057 0.195 0.661", "H -2.659 -1.281 -1.084", "H -1.898 -1.996 0.985", "H 1.852 -1.231 2.020", "H 0.348 -1.024 2.369", "H -0.833 3.041 1.509", "H -0.528 1.594 2.061", "H 3.606 -0.710 0.413", "H 2.414 0.267 0.597"], "intermediate 1": ["O 0.786 0.594 1.148", "Si 0.538 -0.751 0.156", "Si -0.829 -2.211 1.392", "Si 2.600 -1.848 -0.186", "Si -0.373 -0.614 -2.008", "O -0.723 1.285 -1.679", "Cl -1.424 2.188 -2.980", "O -2.703 1.603 0.290", "O -1.294 1.366 2.737", "O 1.183 2.732 -0.450", "H 1.052 1.420 0.665", "H -0.983 -3.504 0.674", "H -0.241 -2.501 2.729", "H -2.186 -1.641 1.613", "H 3.269 -1.395 -1.439", "H 2.449 -3.327 -0.272", "H 3.533 -1.562 0.941", "H 0.477 -0.261 -3.183", "H -0.014 -2.138 -2.021", "H -1.820 -0.809 -2.319", "H -1.983 1.480 -0.366", "H -2.257 1.552 1.163", "H -0.477 1.120 2.239", "H -1.092 2.221 3.146", "H 0.508 2.283 -1.025", "H 2.005 2.718 -0.964"], "saddle 2": ["O 0.951 1.260 -0.009", "Si -0.061 0.188 -0.836", "Si -1.165 1.346 -2.573", "Si 1.379 -1.401 -1.800", "Si -1.874 -1.057 0.094", "O -1.268 -0.367 1.667", "Cl -2.169 -0.770 3.219", "O -0.595 2.271 1.976", "O 1.217 -1.506 2.483", "O 3.107 0.265 1.352", "H 0.485 1.799 0.680", "H -2.582 1.645 -2.223", "H -1.172 0.588 -3.855", "H -0.487 2.648 -2.833", "H 2.001 -2.275 -0.769", "H 2.484 -0.728 -2.540", "H 0.646 -2.265 -2.761", "H -3.251 -0.488 0.188", "H -1.955 -1.383 -1.440", "H -1.808 -2.482 0.539", "H -0.978 1.360 1.948", "H -1.313 2.857 1.693", "H 1.923 -0.938 2.106", "H 0.382 -1.095 2.176", "H 3.712 -0.142 0.714", "H 2.391 0.670 0.804"], "the products' complex": ["O -1.313 -0.358 0.784", "Si -0.799 0.760 -0.316", "Si -1.358 0.101 -2.505", "Si -1.736 2.815 0.349", "Si 2.083 1.779 0.371", "O 0.864 0.856 -0.270", "Cl 1.676 -3.478 1.470", "O -1.115 -2.933 0.196", "O 0.579 -0.835 2.903", "O 2.103 -1.664 -1.101", "H -1.269 -1.330 0.537", "H -0.775 1.052 -3.489", "H -0.837 -1.263 -2.794", "H -2.835 0.089 -2.678", "H -1.103 3.938 -0.391", "H -3.192 2.808 0.045", "H -1.557 3.041 1.808", "H 2.996 0.899 1.132", "H 1.494 2.807 1.263", "H 2.819 2.434 -0.734", "H -1.018 -3.059 -0.761", "H -0.235 -3.180 0.575", "H -0.112 -0.584 2.259", "H 0.972 -1.644 2.510", "H 2.000 -2.224 -0.300", "H 1.667 -0.827 -0.863"]}, "run_times": ["search by a learned potential (OrbMol-v2) plus a model of solvation (26 atoms): 762 s on 32 vCPUs (AMD EPYC).", "convergence of saddles, with the descents to their ends, by B3LYP-D4 in C-PCM water, in PySCF, 4 runs (26 atoms): 682 to 1,218 s each on 8 vCPUs (AMD EPYC, Intel Xeon).", "relaxation of the lowest candidates by B3LYP-D4 in C-PCM water, in PySCF, 3 runs (26 atoms): 428 to 552 s each on 8 vCPUs (AMD EPYC).", "vibrations by B3LYP-D4 in C-PCM water, in PySCF, 7 runs (15 to 26 atoms): 125 to 1,027 s each on 16 vCPUs (AMD EPYC, Intel Xeon).", "search by a learned potential (OrbMol-v2) plus a model of solvation, 3 runs (11 to 16 atoms): 21 to 164 s each on 16 vCPUs (AMD EPYC).", "relaxation of the lowest candidates by B3LYP-D4 in C-PCM water, in PySCF, 5 runs (2 to 16 atoms): 16 to 224 s each on 4 vCPUs (AMD EPYC, Intel Xeon).", "vibrations by B3LYP-D4 in C-PCM water, in PySCF, 3 runs (2 to 11 atoms): 7 to 135 s each on 4 vCPUs (AMD EPYC).", "search by a learned potential (OrbMol-v2) plus a model of solvation, 2 runs (2 to 3 atoms): 9 to 51 s each on 4 vCPUs (AMD EPYC).", "def2-TZVPD single points in PySCF, in four functionals in SMD water, and in ωB97M-V also in C-PCM and a vacuum, 10 runs (2 to 26 atoms): 9 to 1,463 s each on 4 vCPUs (AMD EPYC, Intel Xeon)."]}